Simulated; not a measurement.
{"formula": "Te4O9", "space_group": "R-3", "property": "point defect", "of": {"defect": "O vacancy", "site": ["O", "18f", 0.0187, 0.1736, 0.2593]}, "method": {"name": "r²SCAN+rVV10 supercell at one k-point, searched from several starting structures in PBEsol, corrected for its size, and set against HSE06's band edges", "program": "VASP 6.6.1, with our DFT code for the band edges and the permittivity, and pydefect 0.10.1 for the correction", "known_error": "Seven anion vacancies' levels were 0.6 eV from measured ones on average; formation energies were 0.5 eV off for Schottky and Frenkel pairs, nearly all in halides, and a like calculation of neutral oxygen vacancies was 0.8 eV off."}, "notes": ["Charges from +2 to −2 were calculated, in a supercell of 104 atoms whose images lie 11.8 Å apart. There, at one mean-value k-point, away from Γ, VASP relaxed 18 defect structures with PBEsol, and then, with r²SCAN+rVV10, the best at each charge that the defect held. A relaxation stops, often at its first step in the second functional, once it is predicted to gain under 4 meV more in the first or 8 meV in the second, and that gain is counted. One that runs out of steps may have up to 50 meV left. The size correction (after Kumagai and Oba) uses a static permittivity of 7 to 22 by axis. Of three sites it is on the one that is lowest at a charge of 0, by 0.33 and 0.72 eV in PBEsol. Its other charges were started only there, and on another site its levels may differ.", "The remaining notes are on the crystal's structure and ground state.", "The gap in r²SCAN+rVV10 is typically 20 to 30% too narrow, by our tests."], "caution": "Some of these results are doubtful; see the notes after them.", "values": {"host_band_gap_eV": 3.57, "stable_charges": [2, 0], "further_charges_may_be_stable": true, "transition_levels": [{"charges": "+2/0", "above_valence_band_eV": 1.59, "below_conduction_band_eV": 1.98}], "formation_energy_with_fermi_level_at_valence_band_top_eV": {"+2": -1.86, "+1": -0.14, "0": 1.32}, "formation_energy_with_fermi_level_in_mid_gap_eV": 1.32, "growth_for_these_energies": {"chemical_potentials_from_elements_at_0_K_eV": {"O": -0.81}, "in_equilibrium_with": ["solid TeO₂ from the Materials Project"]}, "capture_of_a_carrier": {"charge_before": 2, "captures": "electron", "zero_phonon_line_eV": 1.85, "relaxation_energy_eV": 1.22, "mean_phonon_energy_meV": 53, "huang_rhys_factor": 23.2, "classical_barrier_to_nonradiative_capture_eV": 0.08, "emission_peak_if_radiative_eV": null, "emission_width_at_300_K_eV": null}}, "structure": {"cell": {"a": 9.327, "c": 14.463}, "sites": [["Te", "6c", 0, 0, 0.1817], ["Te", "18f", 0.0214, 0.2847, 0.5808], ["O", "18f", 0.0187, 0.1736, 0.2593], ["O", "18f", 0.0303, 0.7713, 0.5461], ["O", "18f", 0.0328, 0.1795, 0.9004]], "relaxed_in": "r²SCAN+rVV10", "starting_structure": "a measured one from the Crystallography Open Database"}, "ground_state": {"method": "r²SCAN+rVV10", "program": "our DFT code", "energy_above_hull_meV_per_atom": 0, "magnetic_order": "none"}, "notes_on_the_results": {"notes": ["Aligned by the mean electrostatic potential, HSE06's valence-band top lies 0.53 eV below r²SCAN+rVV10's, and its conduction-band bottom 0.28 eV above r²SCAN+rVV10's, whose gap is 2.76 eV with the supercell's settings. These values leave out spin–orbit coupling, which hardly changes the ground state's gap. Unless it is said below, a deep level stays put while those edges move, so its depth changes by that edge's shift.", "The level (+2/0) takes more than one electron at once (negative U), and there the charge +1 lies 0.13 eV higher.", "At a charge of 0, its 2 nearest Te (at first 1.90 to 2.03 Å away) move by up to 0.1 Å outwards and 0.2 Å inwards. At a charge of +2, its 2 nearest Te (at first 1.90 to 2.03 Å away) move about 0.35 Å outwards. At a charge of −2, one O atom nearby moves 1.0 Å, to lie between two empty sites, and then has 1 Te at 1.82 Å.", "By these energies the crystal can't form from O₂ at 1000 K and 1 bar (−1.10 eV for O), so the growth that needs the least of that gas is taken, whether or not it is the best.", "At a charge of +2 the defect can capture an electron from the conduction-band bottom, which frees 1.85 eV. The atoms then move, by 4.6 amu^½ Å in mass-weighted distance, and give 1.22 eV to phonons, so the emission peaks at 0.62 eV. Of that relaxation, 0.19 eV is the correction for the cell's size, mostly for the ions' polarisation beyond it. The motion and its forces are only those within the cell. By the forces that set off that motion, the phonons' mean energy is 53 meV, and so the Huang–Rhys factor is 23. That makes the band 0.60 eV wide at half its height in the cold, and 0.68 eV at 300 K. The two states' parabolas cross 0.08 eV up, which is the classical barrier to capture without light. Any error in HSE06's gap passes into these energies. This capture is at the level (+2/+1), 1.72 eV above the valence-band top and 1.85 eV below the conduction-band bottom. That isn't among the levels above, since the state at a charge of +1 misses being stable by 0.13 eV where it comes nearest. In that state, with one unpaired electron and 78% of the atoms' spin on one Te and four O, its 2 nearest Te (at first 1.90 to 2.03 Å away) move about 0.15 Å outwards. Stiff modes rule the phonons' mean energy, so the Huang–Rhys factor is a lower bound. By these energies so much of what the capture frees goes to phonons that it would hardly give light, so its peak and width are only for information. The electron is taken from its band's edge, though by this method it first traps itself in this crystal, by 0.45 eV, which would lower the zero-phonon line by as much. In our tests in GaN, this method's emission peaks were 0.15 to 0.9 eV too low.", "At a charge of −2, but for the move of the conduction-band bottom to HSE06's, electrons are bound hardly more deeply than in the perfect crystal, if at all, and may lie on the host. So that charge isn't counted. A separate search, for the crystal's doping limits, found this defect lower, with a formation energy at the valence-band top of −2.03 eV at a charge of +2, though perhaps on another site. So a stable charge or a level may be missing or wrong here. Whether a charge more negative than 0 is stable isn't known, since that turns on an energy that this method can't give.", "These numbers aren't settled, and are only for information. With the Fermi level at the valence-band top, the formation energy came out at 4.52 eV at a charge of −1 and 7.06 eV at −2. Counted from the valence-band top, the runs put the level (0/−2) at 2.87 eV.", "With the Fermi level less than 0.93 eV above the valence-band top its energy is below zero, so it would form until it had pushed the Fermi level back.", "Only the nearest neighbours are listed, so longer bonds may be left out. HSE06 often makes so wide a gap too narrow, by a few tenths of an eV or, in the widest, by over 2 eV, so levels may lie further from one edge or both than is given, and one just inside the true gap may be missed. The edges' error also passes into the formation energies of charged states, and of those with a shallow or localised carrier."]}, "run_times": {"this_property": ["Our DFT code, r²SCAN single point (26 atoms, 32 k-points): 16 s on 4 vCPUs (Intel Xeon).", "Our DFT code, r²SCAN single point (26 atoms, 5×5×5 k-mesh): 8 s on 16 vCPUs (Intel Xeon).", "Our DFT code, r²SCAN single point with band energies, 3 runs (26 atoms, 32 k-points): from 12 s (bands at 15 k-points) to 16 s (bands at 48 k-points) on 16 vCPUs (AMD EPYC), summing to 43 s.", "Our DFT code, r²SCAN single point with band energies (26 atoms, 50 k-points, bands at 4 k-points): 10 s on 4 vCPUs (AMD EPYC).", "Our DFT code, HSE06 single point with band energies (26 atoms, 32 k-points, bands at 1 k-point): 55 s on 16 vCPUs (AMD EPYC).", "Our DFT code, r²SCAN DFPT Γ-point phonons, permittivity and Born charges with their ground state (26 atoms, 50 k-points, 72-point k-mesh for the field's response in a reduced basis): 12 min on 16 vCPUs (AMD EPYC).", "pydefect, finite-size charge corrections, 18 runs: 2 to 3 s each on 4 vCPUs (Intel Xeon), summing to 39 s.", "Its runs, timed or not, include those on the perfect crystal, and any on an element, but not those behind its hull of competing phases."]}}